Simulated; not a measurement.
{"formula": "MnIn2OsO8", "space_group": "Cmmm", "property": "effective masses", "method": {"name": "r²SCAN+U without spin–orbit coupling or phonons, as the bare bands' conductivity masses, averaged over each edge's carriers at 300 K", "program": "The DFT code and BoltzTraP2 26.3.1", "known_error": "Our tests don't cover masses that fail their checks, or that are from a gap under 0.1 eV."}, "notes": ["These masses can depend strongly on the U, and with the same U two codes differed by a quarter in one of our tests. Real carriers in such a crystal may hop as small polarons, which are left out.", "The remaining notes are on the crystal's structure and ground state.", "The ground state's two gaps alone don't show whether spin–orbit coupling has inverted the bands.", "The magnetic orders were compared without spin–orbit coupling, which is strong on Os, and can change which is lowest.", "r²SCAN+U can choose the wrong magnetic order, or give one to a crystal that really has none."], "caution": "Some of these results are doubtful; see the notes after them.", "values": {"electron_mass_mₑ": null, "hole_mass_mₑ": null}, "structure": {"cell": {"a": 6.518, "b": 6.851, "c": 6.419}, "sites": [["Mn", "2a", 0, 0, 0], ["In", "4l", 0, 0.5, 0.2438], ["Os", "2d", 0, 0, 0.5], ["O", "4g", 0.2866, 0, 0], ["O", "4h", 0.2863, 0, 0.5], ["O", "8n", 0, 0.1813, 0.2799]], "relaxed_in": "r²SCAN+U (U = 1.7 eV on Mn)", "starting_structure": "a calculated one from the Alexandria database"}, "ground_state": {"method": "r²SCAN+U", "program": "dft", "energy_above_hull_meV_per_atom": 77, "magnetic_order": "antiferromagnetic", "kind_of_order_is_decided_in_this_method": false}, "notes_on_the_results": {"notes": ["Carrier masses, by BoltzTraP2 on the DFT code's bands in r²SCAN+U without spin–orbit coupling, whose gap is 0.09 eV. They are averaged over the carriers in all of a band edge's valleys at 300 K, with one relaxation time, and over magnetic domains. The figures in these notes are only a guide, and aren't given as values.", "Electrons: 0.72 mₑ along c, 1.37 along b and 3.15 along a, with a harmonic mean of 1.23. Their density-of-states mass, with all bands and valleys, is 1.96 mₑ. At the edge's own wavevector, the next band of its spin lies 0.48 eV higher. Among the states within 0.1 eV of the edge, that vertical distance falls to about 0.28 eV.", "Holes: 0.48 mₑ along c, 3.49 along b and 5.32 along a, with a harmonic mean of 1.17. Their density-of-states mass, with all bands and valleys, is 2.33 mₑ. At the edge's own wavevector, the next band of its spin lies 0.64 eV lower. Among the states within 0.1 eV of the edge, that vertical distance falls to about 0.51 eV.", "The magnetic cell is twice as large as the crystal's primitive cell. That folds the bands, so the next band can be the same one, brought from another wavevector.", "With a gap under 0.1 eV the masses are unsure, since a slight error in the levels could close it, or change a light mass greatly.", "The remaining notes are on the crystal's structure and ground state.", "The magnetic order is undecided, since the lowest states are too close to rank with confidence.", "The crystal has moments on Os, which has no U, and in our tests on such compounds so narrow a gap in r²SCAN+U was typically a seventh of HSE06's."]}, "run_times": {"this_property": ["r²SCAN+U single point with band energies, 6 runs (24 atoms, 320 k-points, spin-polarised): from 29 s (bands at 1 k-point) to 93 s (bands at 320 k-points) on 16 vCPUs (Intel Xeon), summing to 5.5 min.", "BoltzTraP2, band interpolation and Boltzmann transport (24 atoms, 8 bands, 567 irreducible k-points): 5 s on 4 vCPUs (Intel Xeon).", "Together these used 89 vCPU-minutes."]}}